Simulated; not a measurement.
{"formula": "V5Te8", "space_group": "C2/m", "property": "orbital make-up of the electronic states", "method": {"name": "r²SCAN+rVV10, with Löwdin's projections of the states", "program": "our DFT code", "known_error": "In our tests on 61 crystals, our DFT code and VASP agreed within 0.05 eV on a centre and 1 point on a share nine times in ten, but another choice of orbitals often changes a share by 10 to 60% of itself, and typically moves a centre by 0.1 eV, or by 0.3 for an early metal's d and 0.7 for a metal's p."}, "notes": ["Our DFT code projects the states on free atoms' orbitals, made orthogonal by Löwdin's method, and our own script averages over energy, so counts and shares are approximate.", "A shell's centre is the mean energy of the middle 80% of its filled states, over all its element's atoms, and its marks are the means around their 10% and 90% points. Its count includes its share of the bonds, so a formally empty shell has one too.", "Energies are from the Fermi level, and states are counted down to −17 eV. A shell may have gaps between its marks, so its centre is a mean and needn't be a level. Weight in a distant band can pull a mark far out, and the centre too.", "Densities of states are of both spins, and are converged to about 5%, except beside narrow peaks and in dips. Those at the Fermi level are averaged over about 0.1 eV, so beside a steep edge they take in its tail.", "The rest of the states lies in shells that aren't named, such as most elements' outer s, or in no orbital, as between the atoms. Most metals' empty p shells aren't projected on, so their neighbours' counts and shares take in part of that weight.", "These states are calculated without spin–orbit coupling, which would split Te 5p.", "The remaining notes are on the crystal's structure and ground state.", "r²SCAN+rVV10 can give a metal moments that are too large, or that the real one lacks, and can choose the wrong order.", "r²SCAN's large moments on V made several metals' volumes over 5% too large in our tests."], "caution": "The crystal's structure or ground state is in some doubt; see the notes after the results.", "structure": {"cell": {"a": 12.463, "b": 7.867, "c": 8.974, "beta": 132.85}, "sites": [["V", "2a", 0, 0, 0], ["V", "4h", 0, 0.2853, 0.5], ["V", "4i", 0.2846, 0, 0.0478], ["Te", "4i", 0.0138, 0, 0.3199], ["Te", "4i", 0.4281, 0, 0.6533], ["Te", "8j", 0.2074, 0.2518, 0.1662]], "relaxed_in": "r²SCAN+rVV10", "starting_structure": "a calculated one from the Materials Project"}, "values": {"filled_shells": {"V 3d": {"electrons_per_atom": 3.9, "centre_eV": -1.7, "lower_mark_eV": -4.1, "upper_mark_eV": -0.5}, "Te 5s": {"electrons_per_atom": 1.8, "centre_eV": -11.3, "lower_mark_eV": -12.2, "upper_mark_eV": -8.8}, "Te 5p": {"electrons_per_atom": 4.4, "centre_eV": -2.97, "lower_mark_eV": -4.9, "upper_mark_eV": -1.2}}, "states_at_the_fermi_level_per_eV_per_atom": 0.39, "mean_states_per_eV_per_atom_in_ranges_from_the_fermi_level": {"−1.5 to 0 eV": 0.78, "−0.3 to 0 eV": 0.33, "0 to 0.3 eV": 0.47, "0 to 1.5 eV": 0.56}, "shares_at_the_fermi_level_percent": {"V 3d": 75, "Te 5p": 23, "Te 5s": 1, "the rest": 2}, "states_at_the_fermi_level_per_eV_per_atom_of_its_element": {"V 3d": 0.76, "Te 5s": 0.006, "Te 5p": 0.14}}, "ground_state": {"method": "r²SCAN+rVV10", "program": "our DFT code", "energy_above_hull_meV_per_atom": 17, "magnetic_order": "ferromagnetic"}, "notes_on_the_results": {"notes": ["Within 1.5 eV of the Fermi level the density of states, per eV and atom and averaged over about 0.1 eV, is highest (1.10) at −1.10 eV. Within 1.5 eV of the Fermi level it is lowest (0.32) at −0.10 eV.", "The remaining notes are on the crystal's structure and ground state.", "Learned potentials relaxed some other structures of this formula and put them higher, and DFT didn't calculate them, so one may still be lower."]}, "run_times": {"this_property": ["Our DFT code, r²SCAN+rVV10 single point with density of states (13 atoms, 6×6×6 k-mesh, 11×11×11 k-mesh for the density of states, spin-polarised): 1.9 min on 16 vCPUs (AMD EPYC)."]}}